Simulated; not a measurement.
{"formula": "Au2InGa", "space_group": "C2/m", "property": "plasma frequency and Fermi velocity", "method": {"name": "r²SCAN", "program": "The DFT code and BoltzTraP2 26.3.1", "known_error": "In our tests on 28 metals, its plasma frequencies missed the measured ones by 13% in the median and were mostly too high, most of all in the magnets Fe and FeSn, at 1.7 and 2.6 times the measured."}, "notes": ["BoltzTraP2 interpolated the bands from 642 irreducible k-points. The sums over the Fermi surface are at 300 K, without spin–orbit coupling. The plasma frequency is Drude's, unscreened. All electrons are taken to have one mean free path λ, which isn't calculated. Correlations that make electrons heavier are left out."], "values": {"plasma_frequency_eV": 8.42, "rms_fermi_velocity_1e5_m_per_s": 13.1, "resistivity_times_mean_free_path_1e-16_ohm_m2": 9.5, "lowest_plasma_frequency_eV": 7.94, "highest_plasma_frequency_eV": 8.78, "resistivity_times_mean_free_path_along_best_axis_1e-16_ohm_m2": 8.94, "resistivity_times_mean_free_path_along_worst_axis_1e-16_ohm_m2": 10.2}, "structure": {"cell": {"a": 6.782, "b": 3.869, "c": 6.725, "beta": 108.99}, "sites": [["Au", "4i", 0.2411, 0, 0.7224], ["In", "2a", 0, 0, 0], ["Ga", "2d", 0, 0.5, 0.5]], "relaxed_in": "r²SCAN", "starting_structure": "a calculated one from the Alexandria database"}, "ground_state": {"method": "r²SCAN", "program": "dft", "energy_above_hull_meV_per_atom": 75, "magnetic_order": "none"}, "notes_on_the_results": {"notes": ["The plasma frequency is 8.78 eV along a, 8.52 along b and 7.94 normal to the ab plane, with a root mean square of 8.42. On their own k-mesh, these sums have 0.33 states per eV and atom at the Fermi level.", "The resistivity times λ is 8.94 × 10⁻¹⁶ Ω m² at 3° from a, 9.40 along b and 10.2 at 3° from the normal to the ab plane, with a harmonic mean of 9.50.", "The remaining notes are on the crystal's structure and ground state.", "The crystal's structure is within 0.1 Å of space group R-3m.", "Another structure of this formula, one from Alexandria in space group P2_1/m, lies 58 meV per atom below the crystal."]}, "run_times": {"this_property": ["r²SCAN single point with band energies, 2 runs (4 atoms, 500 k-points): 11 s (bands at 242 k-points) and 14 s (bands at 320 k-points) on 4 vCPUs (Intel Xeon).", "r²SCAN single point with band energies (4 atoms, 500 k-points, bands at 642 k-points): 7 s on 16 vCPUs (Intel Xeon).", "BoltzTraP2, band interpolation and Boltzmann transport, 2 runs (4 atoms, 5 bands): 8 s (242 irreducible k-points) and 8 s (642 irreducible k-points) on 4 vCPUs (AMD EPYC).", "Together these used 4.6 vCPU-minutes."]}}